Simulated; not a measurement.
{"material": "amorphous Zn₆₄Al₃₆ oxide", "family": "amorphous oxide semiconductors", "design": {"base": "Zn", "second": "Al", "second_percent": 36, "third": null, "third_percent": 0, "fourth": null, "fourth_percent": 0}, "nominal_atomic_percent": {"Al": 16.51, "O": 54.13, "Zn": 29.36}, "method": "One cell of this glass, which learned potentials quenched from the melt and DFT then relaxed. One cell's values scatter about the glass's. Springs kept the hot anions from pairing. So fast a quench leaves more disorder than a real glass has, and the composition may really crystallise or unmix. VASP then calculated the cells in r²SCAN+rVV10 at one k-point, without spin. A cell counts as relaxed if no force is over 0.15 eV/Å. A learned potential proposes how the ions follow a strain or a field, and directions in which it slides are pinned. That can leave one cell's modulus a fifth too high. The moduli are Voigt's averages, an upper bound. Neighbours are counted within 1.32 times the cation's usual distance to its three nearest anions, and their means are over the cations. The mean bond length averages each kind of bond's median. The formation energy is from the elements' crystals and molecules, whose runs had their own cutoff and k-meshes, with no correction. The electrons' responses are plain r²SCAN's. The spectrum is of independent electrons on a finer mesh, with the empty bands raised by HSE06's shift. Tauc's line is fitted where α is 30,000 to 200,000 per cm, and no gap is given where it ends well below the cells' lowest transitions. The index is at 633 nm, from ε∞ in a finite field, with that spectrum's dispersion.", "check_against_measurements": {"summary": "Against measurements on dense films and bulk glasses of oxides and oxynitrides, this method's mean error, and its root-mean-square error in a change, were: density 1% low and 5% (45 cases); Young's modulus 18% low and 21% (29 cases); index 1% high and 3% (34 cases); dielectric constant κ 3% low and 37% (76 cases); Tauc gap 13% low and 23% (31 cases, and 1 with no value). Over amorphous materials of all sorts, they were 1% high and 2% for 50 bond lengths, and 1% high and 13% for 53 coordination numbers. No formation energy or thermal conductivity was compared.", "properties": {"density": {"bar": "met", "least_change_taken_as_resolved": "12%"}, "Young's modulus": {"bar": "missed, with an error in a change of 21% (23% among films), against a bar of 11% and 64% for predicting no change", "least_change_taken_as_resolved": "26%"}, "refractive index": {"bar": "missed, with an error in a change of 4.1% among films, against a bar of 3.5% and 19% for predicting no change", "least_change_taken_as_resolved": "7%"}, "dielectric constant κ": {"bar": "missed, with an error in a change of 37% (45% among films), against a bar of 15% and 90% for predicting no change", "least_change_taken_as_resolved": "57%"}, "mean bond length": {"bar": "missed, with an error in a change of 2.7% among films, against a bar of 2% and 22% for predicting no change", "least_change_taken_as_resolved": "4%"}, "mean coordination number": {"bar": "missed, with an error in a change of 13% (15% among films), against a bar of 10% and 69% for predicting no change", "least_change_taken_as_resolved": "17%"}}}, "atoms_in_the_cell": {"Al": 16, "O": 52, "Zn": 28}, "density_g_per_cm3": 4.138, "youngs_modulus_gpa": 81.872, "mean_coordination": 4.068, "mean_bond_length_angstrom": 1.902, "formation_energy_ev_per_atom": -2.199, "static_dielectric_constant": 9.098, "refractive_index": 1.788, "bulk_modulus_gpa": 82.413, "shear_modulus_gpa": 30.677, "electronic_dielectric_constant": 3.1, "hse06_gap_between_levels_at_gamma_ev": 3.62, "failures": [], "structure_from_the_learned_potential": {"cubic_cell_side_angstrom": 10.832, "positions_angstrom": {"Al": [[7.009, 6.155, 5.533], [10.732, 10.53, 5.242], [6.376, 8.758, 9.05], [6.237, 4.87, 2.728], [7.561, 1.974, 1.792], [10.785, 2.767, 6.319], [3.421, 7.586, 8.614], [5.219, 7.709, 3.068], [3.685, 4.717, 9.499], [8.161, 2.525, 7.425], [3.496, 3.813, 4.47], [2.304, 2.293, 8.124], [4.283, 6.374, 5.836], [1.931, 2.843, 0.159], [8.427, 8.92, 6.49], [8.501, 3.649, 4.508]], "O": [[10.826, 0.978, 6.453], [1.538, 3.25, 6.848], [3.637, 7.804, 6.599], [3.645, 7.093, 10.407], [6.935, 9.073, 7.396], [8.943, 10.089, 5.166], [9.87, 8.985, 7.501], [10.182, 10.698, 10.095], [5.893, 6.456, 2.0], [3.485, 2.192, 0.625], [7.382, 5.006, 4.144], [0.477, 5.799, 2.097], [3.028, 5.335, 5.26], [5.476, 6.981, 4.657], [2.896, 0.731, 7.576], [8.905, 8.501, 2.1], [6.828, 3.356, 8.265], [6.898, 9.812, 10.345], [8.018, 7.637, 5.328], [6.239, 9.144, 2.911], [1.272, 2.12, 9.532], [5.581, 5.475, 6.621], [8.539, 2.664, 3.095], [3.72, 3.247, 8.528], [7.991, 2.413, 5.659], [2.333, 4.526, 10.651], [1.9, 8.562, 8.426], [4.304, 2.77, 5.631], [3.575, 8.186, 2.698], [5.922, 1.258, 2.205], [10.726, 0.596, 3.727], [0.222, 7.447, 10.521], [10.239, 3.922, 4.95], [2.618, 9.963, 10.745], [0.52, 6.446, 7.093], [8.041, 5.618, 6.891], [1.115, 9.284, 5.081], [8.37, 0.927, 8.084], [4.632, 8.977, 8.664], [4.886, 10.428, 5.235], [5.357, 4.786, 10.035], [8.192, 2.091, 0.058], [0.682, 2.348, 1.3], [9.707, 3.403, 7.566], [4.695, 4.163, 3.221], [0.79, 9.124, 1.927], [6.674, 3.681, 1.468], [3.223, 5.858, 8.231], [8.359, 0.309, 2.121], [6.677, 7.101, 9.487], [2.02, 3.232, 3.744], [3.003, 0.281, 3.021]], "Zn": [[5.15, 0.002, 3.407], [10.073, 10.262, 2.215], [7.361, 9.605, 1.337], [8.625, 0.988, 4.156], [6.731, 5.548, 8.339], [5.131, 9.146, 6.564], [0.607, 4.46, 3.389], [5.158, 3.517, 7.183], [3.182, 0.417, 1.141], [10.112, 0.05, 8.105], [5.541, 6.501, 0.103], [10.299, 1.69, 10.783], [6.767, 3.431, 10.272], [3.136, 8.338, 0.877], [1.617, 8.152, 6.482], [2.137, 9.361, 3.417], [3.949, 0.976, 6.014], [1.305, 5.991, 0.332], [0.657, 9.419, 10.761], [9.845, 5.312, 6.983], [1.41, 1.583, 3.006], [1.954, 5.124, 6.929], [8.026, 8.654, 3.763], [0.039, 7.711, 8.613], [10.415, 7.423, 1.847], [4.785, 2.785, 1.842], [8.009, 0.42, 9.858], [3.004, 10.222, 8.864]]}}, "structure_relaxed_by_dft": {"cubic_cell_side_angstrom": 10.749, "positions_angstrom": {"Al": [[6.951, 6.126, 5.523], [10.626, 10.448, 5.209], [6.29, 8.645, 9.03], [6.206, 4.868, 2.697], [7.524, 1.978, 1.752], [10.693, 2.764, 6.251], [3.308, 7.519, 8.644], [5.21, 7.696, 3.088], [3.639, 4.539, 9.37], [8.096, 2.486, 7.361], [3.463, 3.812, 4.401], [2.271, 2.189, 7.978], [4.229, 6.35, 5.817], [1.902, 2.73, 0.095], [8.347, 8.869, 6.463], [8.445, 3.648, 4.453]], "O": [[0.0, 0.989, 6.397], [1.54, 3.222, 6.751], [3.55, 7.759, 6.587], [3.395, 7.047, 10.47], [6.862, 8.949, 7.387], [8.848, 10.028, 5.131], [9.803, 8.937, 7.444], [10.053, 10.593, 10.032], [5.851, 6.452, 2.0], [3.496, 2.167, 0.551], [7.317, 4.989, 4.125], [0.608, 5.792, 2.054], [2.988, 5.313, 5.213], [5.449, 6.983, 4.682], [2.828, 0.636, 7.388], [8.919, 8.454, 2.078], [6.76, 3.304, 8.195], [6.796, 9.734, 10.289], [7.999, 7.569, 5.309], [6.269, 9.088, 2.904], [1.25, 1.981, 9.388], [5.513, 5.412, 6.577], [8.511, 2.686, 3.032], [3.712, 3.106, 8.381], [7.951, 2.4, 5.593], [2.26, 4.399, 10.459], [1.825, 8.529, 8.446], [4.296, 2.719, 5.488], [3.574, 8.17, 2.767], [5.877, 1.274, 2.144], [10.651, 0.571, 3.686], [0.212, 7.379, 10.453], [10.162, 3.952, 4.926], [2.645, 9.997, 10.67], [0.509, 6.399, 7.068], [7.956, 5.591, 6.897], [1.08, 9.205, 5.065], [8.28, 0.87, 7.97], [4.555, 8.848, 8.679], [4.949, 10.335, 5.207], [5.253, 4.708, 9.996], [8.129, 2.074, 0.017], [0.677, 2.268, 1.26], [9.634, 3.365, 7.527], [4.645, 4.191, 3.154], [0.93, 9.052, 1.863], [6.652, 3.685, 1.443], [3.214, 5.797, 8.212], [8.333, 0.325, 2.08], [6.552, 7.001, 9.505], [1.989, 3.221, 3.703], [3.035, 0.344, 3.102]], "Zn": [[5.233, 0.025, 3.405], [10.073, 10.17, 2.162], [7.361, 9.509, 1.315], [8.547, 0.987, 4.086], [6.624, 5.49, 8.313], [5.067, 9.056, 6.547], [0.622, 4.488, 3.362], [5.146, 3.425, 7.045], [3.3, 0.422, 1.223], [10.081, 0.087, 8.062], [5.318, 6.435, 0.151], [10.154, 1.674, 10.71], [6.709, 3.402, 10.183], [2.907, 8.374, 1.01], [1.55, 8.108, 6.493], [2.178, 9.332, 3.5], [3.817, 0.932, 5.787], [1.509, 6.012, 0.308], [0.709, 9.372, 10.572], [9.756, 5.273, 6.927], [1.398, 1.574, 2.981], [1.936, 5.088, 6.892], [8.039, 8.588, 3.746], [10.702, 7.633, 8.579], [10.383, 7.351, 1.718], [4.736, 2.823, 1.786], [7.907, 0.388, 9.742], [3.018, 10.185, 8.801]]}}, "run_times": ["melt and quench on the learned potential PET-MAD-S 1.6 (with VASP's single points, to correct its pressure), 6 runs (96 to 98 atoms): 1,553 to 3,204 s each on 16 vCPUs (AMD EPYC, Intel Xeon).", "r²SCAN+rVV10 relaxation in VASP, 6 runs (96 to 98 atoms): 612 to 2,381 s each on 16 vCPUs (AMD EPYC, Intel Xeon).", "r²SCAN response to a field in VASP, 4 runs (96 to 98 atoms): 1,398 to 2,288 s each on 16 vCPUs (AMD EPYC).", "r²SCAN+rVV10 force constants in VASP, 4 runs (96 to 98 atoms): 1,053 to 1,606 s each on 16 vCPUs (AMD EPYC).", "r²SCAN+rVV10 elastic constants in VASP, 6 runs (96 to 98 atoms): 1,894 to 4,819 s each on 16 vCPUs (AMD EPYC, Intel Xeon).", "HSE06 levels in VASP, 4 runs (96 to 98 atoms): 170 to 257 s each on 16 vCPUs (AMD EPYC, Intel Xeon).", "r²SCAN optical spectrum in VASP, 4 runs (96 to 98 atoms): 1,262 to 2,691 s each on 16 vCPUs (AMD EPYC)."]}